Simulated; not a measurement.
{"formula": "Pt8Cu2In", "space_group": "C2/m", "property": "orbital make-up of the electronic states", "method": {"name": "r²SCAN, with Löwdin's projections of the states", "program": "our DFT code", "known_error": "In our tests on 61 crystals, our DFT code and VASP agreed within 0.05 eV on a centre and 1 point on a share nine times in ten, but another choice of orbitals often changes a share by 10 to 60% of itself, and typically moves a centre by 0.1 eV, or by 0.3 for an early metal's d and 0.7 for a metal's p."}, "notes": ["Our DFT code projects the states on free atoms' orbitals, made orthogonal by Löwdin's method, and our own script averages over energy, so counts and shares are approximate.", "A shell's centre is the mean energy of the middle 80% of its filled states, over all its element's atoms, and its marks are the means around their 10% and 90% points. Its count includes its share of the bonds, so a formally empty shell has one too.", "Energies are from the Fermi level, and states are counted down to −12 eV, or −17 for In 5s and In 5p. A shell may have gaps between its marks, so its centre is a mean and needn't be a level. Weight in a distant band can pull a mark far out, and the centre too.", "Densities of states are of both spins, and are converged to about 5%, except beside narrow peaks and in dips. Those at the Fermi level are averaged over about 0.1 eV, so beside a steep edge they take in its tail.", "The rest of the states lies in shells that aren't named, such as most elements' outer s, or in no orbital, as between the atoms. Most metals' empty p shells aren't projected on, so their neighbours' counts and shares take in part of that weight.", "These states are calculated without spin–orbit coupling, which would split In 5p and Pt 5d."], "structure": {"cell": {"a": 14.114, "b": 3.922, "c": 6.209, "beta": 105.7}, "sites": [["Pt", "4i", 0.0975, 0, 0.4564], ["Pt", "4i", 0.1835, 0, 0.9152], ["Pt", "4i", 0.3578, 0, 0.8029], ["Pt", "4i", 0.4503, 0, 0.2791], ["Cu", "4i", 0.2726, 0, 0.3634], ["In", "2a", 0, 0, 0]], "relaxed_in": "r²SCAN", "starting_structure": "a calculated one from the Alexandria database"}, "values": {"filled_shells": {"Pt 5d": {"electrons_per_atom": 9.0, "centre_eV": -3.26, "lower_mark_eV": -5.8, "upper_mark_eV": -0.7}, "Cu 3d": {"electrons_per_atom": 9.7, "centre_eV": -2.29, "lower_mark_eV": -4.1, "upper_mark_eV": -0.9}, "In 5s": {"electrons_per_atom": 1.1, "centre_eV": -7.2, "lower_mark_eV": -9.5, "upper_mark_eV": -2.3}, "In 5p": {"electrons_per_atom": 2.2, "centre_eV": -4.78, "lower_mark_eV": -7.7, "upper_mark_eV": -1.6}}, "states_at_the_fermi_level_per_eV_per_atom": 0.7, "mean_states_per_eV_per_atom_in_ranges_from_the_fermi_level": {"−1.5 to 0 eV": 1.3, "−0.3 to 0 eV": 0.87, "0 to 0.3 eV": 0.65, "0 to 1.5 eV": 0.42}, "shares_at_the_fermi_level_percent": {"Pt 5d": 83, "Cu 3d": 6, "In 5p": 2, "In 5s": 1, "the rest": 8}, "states_at_the_fermi_level_per_eV_per_atom_of_its_element": {"Pt 5d": 0.8, "Cu 3d": 0.24, "In 5s": 0.044, "In 5p": 0.16}}, "ground_state": {"method": "r²SCAN", "program": "our DFT code", "energy_above_hull_meV_per_atom": 47, "magnetic_order": "none"}, "notes_on_the_results": {"notes": ["Within 1.5 eV of the Fermi level the density of states, per eV and atom and averaged over about 0.1 eV, is highest (1.60) at −1.35 eV. Within 1.5 eV of the Fermi level it is lowest (0.31) at the upper end of that range."]}, "run_times": {"this_property": ["Our DFT code, r²SCAN single point with density of states (11 atoms, 600 k-points, 3,179-point k-mesh for the density of states): 2.2 min on 16 vCPUs (Intel Xeon)."]}}